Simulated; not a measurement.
{"formula": "BiMnO3", "space_group": "C2/c", "property": "formation and cohesive energy", "units": {"formation energy": "eV per atom", "cohesive energy": "eV per atom"}, "notes": ["These energies are for 0 K, without zero-point motion, and without spin–orbit coupling unless their method names it.", "The starting structure is a calculated one from the Materials Project, with 20 atoms in the primitive cell.", "The ground states with a U are in r²SCAN+U (U = 1.7 eV on Mn) and PBE+U (U = 3.9 eV on Mn).", "Each ground state has the lowest of a few collinear magnetic orders, which needn't be the real crystal's.", "A method without structure_from relaxed the crystal itself. Its time sums all of its runs on this crystal, with any search of magnetic orders. A method with structure_from starts from that ground state, whose runs its time leaves out, and so does one with relaxed_again_from, which then relaxes the crystal by its own method. Runs on elements and free atoms, which many crystals share, are mostly left out too. Machines differ, so like runs' times can differ severalfold. K-points are counted before symmetry."], "notes_on_several_methods": [{"methods": ["PBE", "PBEsol", "revPBE", "RPBE", "BEEF-vdW", "optB86b-vdW", "optB88-vdW", "PBE+D3", "rev-vdW-DF2", "revPBE+D3", "rVV10", "vdW-DF-cx", "vdW-DF2", "vdW-DF3-opt2", "r²SCAN", "r²SCAN+D3", "r²SCAN+D4", "r²SCAN+rVV10", "r²SCAN+rVV10, corrected for spin–orbit coupling", "r²SCAN, corrected for spin–orbit coupling"], "note": "The ground state's runs didn't search the filling of the open d or f shell, so a state of lower energy, perhaps with a gap, may have been missed."}], "calculated": {"the local density approximation": [{"method": "LDA", "program": "our DFT code", "notes": ["Its PAW files were made for PBE, and in tests two programs' LDA formation energies typically differed by 0.01 eV per atom, and by 0.02 in oxides."], "values": {"formation energy": -1.625}, "magnetic_order": "antiferromagnetic", "vCPU_hours": 6.1, "longest_run": "Our DFT code, LDA relaxation (40 atoms, 100 k-points, spin-polarised, 9 steps): 3.1 min on 16 vCPUs (Intel Xeon)"}], "GGAs": [{"method": "BLYP", "program": "our DFT code", "values": {"formation energy": -1.44}, "magnetic_order": "antiferromagnetic", "vCPU_hours": 3.7, "longest_run": "Our DFT code, BLYP single point with band energies (40 atoms, 96 k-points, bands at 170 k-points, spin-polarised): 1.8 min on 16 vCPUs (AMD EPYC)"}, {"method": "PBE", "program": "our DFT code", "values": {"formation energy": -1.396}, "magnetic_order": "ferromagnetic", "vCPU_hours": 5.4, "longest_run": "Our DFT code, PBE single point (80 atoms, 120 k-points, spin-polarised): 4.7 min on 16 vCPUs (Intel Xeon)"}, {"method": "PBEsol", "program": "our DFT code", "values": {"formation energy": -1.45}, "magnetic_order": "ferromagnetic", "vCPU_hours": 4.8, "longest_run": "Our DFT code, PBEsol relaxation (80 atoms, 48 k-points, spin-polarised, 9 steps): 4.2 min on 16 vCPUs (AMD EPYC)"}, {"method": "revPBE", "program": "our DFT code", "values": {"formation energy": -1.272}, "magnetic_order": "ferromagnetic", "vCPU_hours": 4.1, "longest_run": "Our DFT code, revPBE relaxation (80 atoms, 40 k-points, spin-polarised, 9 steps): 2.3 min on 16 vCPUs (Intel Xeon)"}, {"method": "RPBE", "program": "our DFT code", "values": {"formation energy": -1.27}, "magnetic_order": "ferromagnetic", "vCPU_hours": 4.7, "longest_run": "Our DFT code, RPBE relaxation (80 atoms, 40 k-points, spin-polarised, 9 steps): 2.4 min on 16 vCPUs (Intel Xeon)"}], "GGAs with dispersion forces": [{"method": "BEEF-vdW", "program": "VASP 6.6.1", "values": {"formation energy": -1.468}, "magnetic_order": "ferromagnetic"}, {"method": "optB86b-vdW", "program": "VASP 6.6.1", "values": {"formation energy": -1.585}, "magnetic_order": "ferromagnetic"}, {"method": "optB88-vdW", "program": "VASP 6.6.1", "values": {"formation energy": -1.642}, "magnetic_order": "ferromagnetic"}, {"method": "PBE+D3", "program": "our DFT code", "values": {"formation energy": -1.475}, "magnetic_order": "ferromagnetic", "vCPU_hours": 4.7, "longest_run": "Our DFT code, PBE+D3 single point (80 atoms, 120 k-points, spin-polarised): 3.1 min on 16 vCPUs (Intel Xeon)"}, {"method": "rev-vdW-DF2", "program": "VASP 6.6.1", "values": {"formation energy": -1.564}, "magnetic_order": "ferromagnetic"}, {"method": "revPBE+D3", "program": "our DFT code", "values": {"formation energy": -1.416}, "magnetic_order": "ferromagnetic", "vCPU_hours": 4.7, "longest_run": "Our DFT code, revPBE+D3 single point (80 atoms, 120 k-points, spin-polarised): 2.3 min on 16 vCPUs (AMD EPYC)"}, {"method": "rVV10", "program": "VASP 6.6.1", "values": {"formation energy": -1.595}, "magnetic_order": "ferromagnetic"}, {"method": "vdW-DF-cx", "program": "VASP 6.6.1", "values": {"formation energy": -1.536}, "magnetic_order": "ferromagnetic", "notes_on_the_results": {"notes": ["Its formation energy is from rhombohedral Bi (space group R-3m), antiferromagnetic fcc Mn (space group Fm-3m, not its usual form) and O₂ molecules."]}}, {"method": "vdW-DF2", "program": "VASP 6.6.1", "values": {"formation energy": -1.654}, "magnetic_order": "ferromagnetic, undecided"}, {"method": "vdW-DF3-opt2", "program": "VASP 6.6.1", "values": {"formation energy": -1.594}, "magnetic_order": "ferromagnetic", "notes_on_the_results": {"notes": ["Its formation energy is from rhombohedral Bi (space group R-3m), antiferromagnetic fcc Mn (space group Fm-3m, not its usual form) and O₂ molecules."]}}], "meta-GGAs": [{"method": "LAK", "program": "VASP 6.6.1", "values": {"formation energy": -1.7}, "magnetic_order": "ferromagnetic"}, {"method": "MS2", "program": "VASP 6.6.1", "values": {"formation energy": -1.549}, "magnetic_order": "ferromagnetic, undecided", "notes_on_the_results": {"notes": ["Its formation energy is from rhombohedral Bi (space group R-3m), antiferromagnetic distorted δ-Mn (space group I4/mmm, not its usual form) and O₂ molecules."]}}, {"method": "r²SCAN", "program": "our DFT code", "values": {"formation energy": -1.675, "cohesive energy": 4.48}, "magnetic_order": "ferromagnetic", "vCPU_hours": 4.1, "longest_run": "Our DFT code, r²SCAN single point with band energies (20 atoms, 405 k-points, bands at 242 k-points, spin-polarised): 1.9 min on 16 vCPUs (Intel Xeon)", "notes_on_the_results": {"notes": ["Its formation energy is from rhombohedral Bi (space group R-3m), antiferromagnetic δ-Mn (space group Im-3m, lower in r²SCAN than its usual form) and O₂ molecules."]}}, {"method": "r²SCAN+D3", "program": "our DFT code", "values": {"formation energy": -1.719}, "magnetic_order": "ferromagnetic", "vCPU_hours": 3.7, "longest_run": "Our DFT code, r²SCAN+D3 relaxation (40 atoms, 48 k-points, spin-polarised, 7 steps): 77 s on 16 vCPUs (AMD EPYC)"}, {"method": "r²SCAN+D4", "program": "our DFT code", "values": {"formation energy": -1.732}, "magnetic_order": "ferromagnetic", "vCPU_hours": 3.8, "longest_run": "Our DFT code, r²SCAN+D4 relaxation (40 atoms, 48 k-points, spin-polarised, 8 steps): 74 s on 16 vCPUs (AMD EPYC)"}, {"method": "r²SCAN+rVV10", "program": "our DFT code", "values": {"formation energy": -1.748, "cohesive energy": 4.66}, "magnetic_order": "ferromagnetic", "vCPU_hours": 3.8, "longest_run": "Our DFT code, r²SCAN+rVV10 single point with density of states (20 atoms, 81 k-points, 648-point k-mesh for the density of states, spin-polarised): 64 s on 16 vCPUs (Intel Xeon)", "notes_on_the_results": {"notes": ["Its formation energy is from rhombohedral Bi (space group R-3m), antiferromagnetic δ-Mn (space group Im-3m, lower in r²SCAN+rVV10 than its usual form) and O₂ molecules."]}}, {"method": "SCAN", "program": "VASP 6.6.1", "values": {"formation energy": -1.597}, "magnetic_order": "ferromagnetic"}, {"method": "r²SCAN+rVV10, corrected for spin–orbit coupling", "program": "our DFT code", "structure_from": "r²SCAN+rVV10", "spin_orbit_shift_from": {"formation energy": "r²SCAN+rVV10+SOC in our DFT code"}, "values": {"formation energy": -1.659}, "vCPU_hours": 1.6, "longest_run": "Our DFT code, r²SCAN+rVV10+SOC single point with density of states (20 atoms, 81 k-points, 648-point k-mesh for the density of states): 4.1 min on 16 vCPUs (AMD EPYC)", "notes_on_the_results": {"notes": ["Its formation energy is from rhombohedral Bi (space group R-3m), antiferromagnetic δ-Mn (space group Im-3m, lower in r²SCAN+rVV10 than its usual form) and O₂ molecules."]}}, {"method": "r²SCAN, corrected for spin–orbit coupling", "program": "our DFT code", "structure_from": "r²SCAN", "spin_orbit_shift_from": {"formation energy": "r²SCAN+SOC in our DFT code"}, "values": {"formation energy": -1.584}, "vCPU_hours": 1.7, "longest_run": "Our DFT code, r²SCAN+SOC single point with density of states (20 atoms, 81 k-points, 648-point k-mesh for the density of states): 4.7 min on 16 vCPUs (AMD EPYC)", "notes_on_the_results": {"notes": ["Its formation energy is from rhombohedral Bi (space group R-3m), antiferromagnetic δ-Mn (space group Im-3m, lower in r²SCAN than its usual form) and O₂ molecules."]}}], "functionals with a Hubbard U": [{"method": "PBE+U", "program": "our DFT code", "is_fitted_to_such_measurements": true, "notes": ["The reference energies of O₂, F₂, Cl₂ and each metal with a U, and most values of U, were fitted to measured formation enthalpies, which may have included this crystal's."], "values": {"formation energy": -1.701}, "magnetic_order": "ferromagnetic", "vCPU_hours": 3.0, "longest_run": "Our DFT code, PBE+U relaxation (80 atoms, 20 k-points, spin-polarised, 6 steps): 2.3 min on 16 vCPUs (Intel Xeon)"}, {"method": "r²SCAN+U", "program": "our DFT code", "is_fitted_to_such_measurements": true, "notes": ["The reference energies of O₂, F₂, Cl₂ and each metal with a U, and most values of U, were fitted to measured formation enthalpies, which may have included this crystal's."], "values": {"formation energy": -1.684}, "magnetic_order": "ferromagnetic", "vCPU_hours": 2.6, "H100_GPU_hours": 0.0022, "longest_run": "Our DFT code, r²SCAN+U single point (80 atoms, 48 k-points, spin-polarised): 2.3 min on 16 vCPUs (Intel Xeon)"}, {"method": "r²SCAN+U, corrected for spin–orbit coupling", "program": "our DFT code", "structure_from": "r²SCAN+U", "spin_orbit_shift_from": {"formation energy": "r²SCAN+U+SOC in our DFT code"}, "is_fitted_to_such_measurements": true, "notes": ["The reference energies of O₂, F₂, Cl₂ and each metal with a U, and most values of U, were fitted to measured formation enthalpies, which may have included this crystal's."], "values": {"formation energy": -1.594}, "vCPU_hours": 6.0, "longest_run": "Our DFT code, r²SCAN+U+SOC single point with band energies (20 atoms, 63 k-points, with a search for the band edges over many further k-points): 20 min on 16 vCPUs (Intel Xeon)"}], "hybrid functionals": [{"method": "B3LYP", "program": "our DFT code", "values": {"formation energy": -1.572}, "magnetic_order": "ferromagnetic", "vCPU_hours": 35, "longest_run": "Our DFT code, B3LYP single point (20 atoms, 24 k-points, spin-polarised): 35 min on 16 vCPUs (Intel Xeon)"}, {"method": "HSE06", "program": "our DFT code", "values": {"formation energy": -1.472}, "magnetic_order": "ferromagnetic", "vCPU_hours": 37, "longest_run": "Our DFT code, HSE06 single point (20 atoms, 24 k-points, spin-polarised): 43 min on 16 vCPUs (Intel Xeon)"}, {"method": "HSEsol", "program": "our DFT code", "values": {"formation energy": -1.566}, "magnetic_order": "ferromagnetic", "vCPU_hours": 116, "longest_run": "Our DFT code, HSEsol relaxation (20 atoms, 24 k-points, spin-polarised, 9 steps): 2.1 h on 16 vCPUs (AMD EPYC)"}, {"method": "PBE0", "program": "our DFT code", "values": {"formation energy": -1.49}, "magnetic_order": "ferromagnetic", "vCPU_hours": 36, "longest_run": "Our DFT code, PBE0 single point (20 atoms, 24 k-points, spin-polarised): 38 min on 16 vCPUs (Intel Xeon)"}, {"method": "r²SCAN0", "program": "our DFT code", "values": {"formation energy": -1.594}, "magnetic_order": "ferromagnetic", "vCPU_hours": 44, "longest_run": "Our DFT code, r²SCAN0 single point (20 atoms, 24 k-points, spin-polarised): 42 min on 16 vCPUs (Intel Xeon)"}, {"method": "r²SCANh", "program": "our DFT code", "values": {"formation energy": -1.647}, "magnetic_order": "ferromagnetic", "vCPU_hours": 33, "longest_run": "Our DFT code, r²SCANh single point (20 atoms, 24 k-points, spin-polarised): 32 min on 16 vCPUs (Intel Xeon)"}, {"method": "HSE06, corrected for spin–orbit coupling", "program": "our DFT code", "structure_from": "HSE06", "spin_orbit_shift_from": {"formation energy": "r²SCAN+SOC in our DFT code"}, "values": {"formation energy": -1.382}, "vCPU_hours": 7.1, "longest_run": "Our DFT code, r²SCAN+SOC single point with band energies (20 atoms, 63 k-points, with a search for the band edges over many further k-points): 23 min on 16 vCPUs (Intel Xeon)"}]}, "without_a_value": [{"methods": ["AM05 in VASP"], "why": "It ran, and gave no value of this that we count. Its report says: Elemental O couldn't be calculated in AM05, so there is no formation energy."}, {"methods": ["revTPSS in VASP"], "why": "It gave no result. It was stopped before it finished."}, {"methods": ["r²SCAN-L in VASP"], "why": "Our set-up doesn't run it."}, {"methods": ["OFR2 in VASP"], "why": "Our set-up doesn't run it."}], "notes_on_the_results": {"notes_on_several_methods": [{"methods": ["BLYP", "PBE", "PBEsol", "revPBE", "RPBE", "BEEF-vdW"], "note": "Its formation energy is from rhombohedral Bi (space group R-3m), α-Mn (space group I-43m, taken as ferrimagnetic, unlike the real metal) and O₂ molecules."}, {"methods": ["optB86b-vdW", "optB88-vdW", "PBE+D3", "rev-vdW-DF2", "revPBE+D3", "rVV10", "vdW-DF2"], "note": "Its formation energy is from rhombohedral Bi (space group R-3m), antiferromagnetic γ-Mn (space group I4/mmm, not its usual form) and O₂ molecules."}, {"methods": ["LAK", "r²SCAN+D3", "r²SCAN+D4", "SCAN", "B3LYP", "HSE06", "HSEsol", "PBE0", "r²SCAN0", "r²SCANh", "HSE06, corrected for spin–orbit coupling"], "note": "Its formation energy is from rhombohedral Bi (space group R-3m), antiferromagnetic δ-Mn (space group Im-3m, not its usual form) and O₂ molecules."}]}}